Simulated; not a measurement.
{"formula": "LaPd3Ga4", "space_group": "P4/mmm", "property": "plasma frequency and Fermi velocity", "method": {"name": "r²SCAN", "program": "The DFT code and BoltzTraP2 26.3.1", "known_error": "In our tests on 28 metals, its plasma frequencies missed the measured ones by 13% in the median and were mostly too high, most of all in the magnets Fe and FeSn, at 1.7 and 2.6 times the measured."}, "notes": ["BoltzTraP2 interpolated the bands from 858 irreducible k-points. The sums over the Fermi surface are at 300 K, without spin–orbit coupling. The plasma frequency is Drude's, unscreened. All electrons are taken to have one mean free path λ, which isn't calculated. Correlations that make electrons heavier are left out."], "structure": {"cell": {"a": 4.315, "c": 8.114}, "sites": [["La", "1a", 0, 0, 0], ["Pd", "1b", 0, 0, 0.5], ["Pd", "2h", 0.5, 0.5, 0.1653], ["Ga", "4i", 0, 0.5, 0.328]], "relaxed_in": "r²SCAN", "starting_structure": "a calculated one from the Alexandria database"}, "values": {"plasma_frequency_eV": 5.69, "rms_fermi_velocity_1e5_m_per_s": 6.92, "resistivity_times_mean_free_path_1e-16_ohm_m2": 11.0, "lowest_plasma_frequency_eV": 3.89, "highest_plasma_frequency_eV": 6.4, "resistivity_times_mean_free_path_along_best_axis_1e-16_ohm_m2": 8.86, "resistivity_times_mean_free_path_along_worst_axis_1e-16_ohm_m2": 21.8}, "ground_state": {"method": "r²SCAN", "program": "dft", "energy_above_hull_meV_per_atom": 101, "magnetic_order": "none"}, "notes_on_the_results": {"notes": ["The plasma frequency is 6.40 eV in the ab plane and 3.89 along c, with a root mean square of 5.69. On their own k-mesh, these sums have 0.49 states per eV and atom at the Fermi level.", "The resistivity times λ is 8.86 × 10⁻¹⁶ Ω m² in the ab plane and 21.8 along c, with a harmonic mean of 11.0."]}, "run_times": {"this_property": ["r²SCAN single point with band energies, 2 runs (8 atoms, 294 k-points): 22 s (bands at 60 k-points) and 24 s (bands at 140 k-points) on 4 vCPUs (Intel Xeon).", "r²SCAN single point with band energies, 5 runs (8 atoms, 294 k-points): from 8 s to 17 s (both of those: bands at 320 k-points) on 16 vCPUs, summing to 56 s.", "BoltzTraP2, band interpolation and Boltzmann transport, 4 runs (8 atoms, 6 bands): from 14 s (60 irreducible k-points) to 24 s (858 irreducible k-points) on 4 vCPUs (AMD EPYC), summing to 70 s.", "Together these used 23 vCPU-minutes."]}}